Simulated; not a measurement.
{"series": "The ions of M(allyl)Me3, in the gas", "what_changes": "the central atom, M", "about": "These values are gathered from the members' own records, and the series may have further members that aren't given here. A pair of members is compared in the methods that have both. The methods disagree on it if two put it in opposite orders, each by more than any stated margin, and it's otherwise too close to tell if one is within that margin. Signs are counted likewise. A percentage is null where the mean size is within the margin. Agreement between methods doesn't show that they're right.", "quantities": [{"quantity": "the vertical ionisation energy, in eV", "methods_and_checks": ["Single points in PySCF, in a triple-zeta basis with diffuse functions (quadruple zeta for CCSD(T)), on ωB97X-D3(BJ) structures, with a shared spin–orbit shift and, unless the value is vertical, zero-point energy. A member may never have been made. The check that follows covers only the members that are marked as within it. On 58 measured vertical ionisation energies of main-group molecules (all closed-shell, and mostly halides, hydrides and organics), ωB97M-V is off by a mean of 0.14 eV (1.3%), which passes the limit of 3% that was set beforehand, as do its trends."], "members": [{"member": "Si(allyl)Me3", "ωB97M-V": 8.88, "PBE0-D3(BJ)": 8.7, "r²SCAN-D4": 8.59, "B2GP-PLYP-D3(BJ)": 8.9, "CCSD(T)": 9.09}, {"member": "Ge(allyl)Me3", "ωB97M-V": 8.72, "PBE0-D3(BJ)": 8.54, "r²SCAN-D4": 8.42, "B2GP-PLYP-D3(BJ)": 8.72, "CCSD(T)": 8.91}, {"member": "Sn(allyl)Me3", "ωB97M-V": 8.41, "PBE0-D3(BJ)": 8.22, "r²SCAN-D4": 8.1, "B2GP-PLYP-D3(BJ)": 8.37, "CCSD(T)": 8.56}], "agreement": {"margin": 0.05, "all methods": {"on_each_member's_sign": {"agree": 3, "disagree": 0}, "on_each_pair's_order": {"agree": 3, "disagree": 0}}, "PBE0-D3(BJ) against ωB97M-V": {"on_each_member's_sign": {"agree": 3, "disagree": 0}, "on_each_pair's_order": {"agree": 3, "disagree": 0}, "mean_difference": -0.183, "mean_absolute_difference_as_percent_of_the_mean_size": 2.1, "mean_absolute_difference_in_changes_between_members_as_percent_of_their_mean_size": 2.1}, "r²SCAN-D4 against ωB97M-V": {"on_each_member's_sign": {"agree": 3, "disagree": 0}, "on_each_pair's_order": {"agree": 3, "disagree": 0}, "mean_difference": -0.3, "mean_absolute_difference_as_percent_of_the_mean_size": 3.5, "mean_absolute_difference_in_changes_between_members_as_percent_of_their_mean_size": 4.3}, "B2GP-PLYP-D3(BJ) against ωB97M-V": {"on_each_member's_sign": {"agree": 3, "disagree": 0}, "on_each_pair's_order": {"agree": 3, "disagree": 0}, "mean_difference": -0.00667, "mean_absolute_difference_as_percent_of_the_mean_size": 0.2, "mean_absolute_difference_in_changes_between_members_as_percent_of_their_mean_size": 12.8}, "CCSD(T) against ωB97M-V": {"on_each_member's_sign": {"agree": 3, "disagree": 0}, "on_each_pair's_order": {"agree": 3, "disagree": 0}, "mean_difference": 0.183, "mean_absolute_difference_as_percent_of_the_mean_size": 2.1, "mean_absolute_difference_in_changes_between_members_as_percent_of_their_mean_size": 12.8}}}, {"quantity": "the adiabatic ionisation energy, in eV", "methods_and_checks": ["Single points in PySCF, in a triple-zeta basis with diffuse functions (quadruple zeta for CCSD(T)), on ωB97X-D3(BJ) structures, with a shared spin–orbit shift and, unless the value is vertical, zero-point energy. A member may never have been made. Each ion has the lowest form that any start reached. Other isomers weren't searched for, and may lie lower. The check that follows covers only the members that are marked as within it. On 34 measured adiabatic ionisation energies of main-group molecules (mostly small hydrides, halides and alkyls, and none of Ga, In, Sn or Zn), ωB97M-V is off by a mean of 0.16 eV (1.6%), which passes the limit of 3% that was set beforehand, as do its trends."], "members": [{"member": "Si(allyl)Me3", "ωB97M-V": 8.18, "PBE0-D3(BJ)": 8.03, "r²SCAN-D4": 7.93, "B2GP-PLYP-D3(BJ)": 8.19, "CCSD(T)": 8.36}, {"member": "Ge(allyl)Me3", "ωB97M-V": 7.95, "PBE0-D3(BJ)": 7.8, "r²SCAN-D4": 7.7, "B2GP-PLYP-D3(BJ)": 7.95, "CCSD(T)": 8.13}, {"member": "Sn(allyl)Me3", "ωB97M-V": 7.59, "PBE0-D3(BJ)": 7.45, "r²SCAN-D4": 7.34, "B2GP-PLYP-D3(BJ)": 7.58, "CCSD(T)": 7.73}], "agreement": {"margin": 0.05, "all methods": {"on_each_member's_sign": {"agree": 3, "disagree": 0}, "on_each_pair's_order": {"agree": 3, "disagree": 0}}, "PBE0-D3(BJ) against ωB97M-V": {"on_each_member's_sign": {"agree": 3, "disagree": 0}, "on_each_pair's_order": {"agree": 3, "disagree": 0}, "mean_difference": -0.147, "mean_absolute_difference_as_percent_of_the_mean_size": 1.9, "mean_absolute_difference_in_changes_between_members_as_percent_of_their_mean_size": 1.7}, "r²SCAN-D4 against ωB97M-V": {"on_each_member's_sign": {"agree": 3, "disagree": 0}, "on_each_pair's_order": {"agree": 3, "disagree": 0}, "mean_difference": -0.25, "mean_absolute_difference_as_percent_of_the_mean_size": 3.2, "mean_absolute_difference_in_changes_between_members_as_percent_of_their_mean_size": 0.0}, "B2GP-PLYP-D3(BJ) against ωB97M-V": {"on_each_member's_sign": {"agree": 3, "disagree": 0}, "on_each_pair's_order": {"agree": 3, "disagree": 0}, "mean_difference": 0.0, "mean_absolute_difference_as_percent_of_the_mean_size": 0.1, "mean_absolute_difference_in_changes_between_members_as_percent_of_their_mean_size": 3.4}, "CCSD(T) against ωB97M-V": {"on_each_member's_sign": {"agree": 3, "disagree": 0}, "on_each_pair's_order": {"agree": 3, "disagree": 0}, "mean_difference": 0.167, "mean_absolute_difference_as_percent_of_the_mean_size": 2.1, "mean_absolute_difference_in_changes_between_members_as_percent_of_their_mean_size": 6.8}}}, {"quantity": "the peak of the total cross section for ionisation by electrons, in Å²", "methods_and_checks": ["The binary-encounter-Bethe (BEB) model, on PySCF's Hartree–Fock orbitals with its threshold moved to DFT's ionisation energy, or on G₀W₀'s levels from ωB97X-D3(BJ). Both have core potentials beyond Ne. On 13 measured peak cross sections of main-group molecules (etchants, CO2 and halides of Si, Ga, Ge and Sn), BEB on Hartree–Fock's levels is off by a mean of 1.54 Å² (20.6%), and it misses the limits that were set beforehand (20% in values, 50% in their differences, and 85% of those with the right sign). On those 13, BEB on G₀W₀'s levels is off by 22.7%, and misses the limits too. On 7 more (alcohols, oxides of nitrogen and C2H2), which are too few to judge, the two are off by 12.5% and 20.6%, or 16.1% and 19.5% with a rough value for SiMe4."], "members": [{"member": "Si(allyl)Me3", "BEB on Hartree–Fock's levels": 19.3, "BEB on G₀W₀'s levels": 21.4}, {"member": "Ge(allyl)Me3", "BEB on Hartree–Fock's levels": 19.6, "BEB on G₀W₀'s levels": 21.8}, {"member": "Sn(allyl)Me3", "BEB on Hartree–Fock's levels": 20.3, "BEB on G₀W₀'s levels": 22.5}], "agreement": {"BEB on G₀W₀'s levels against BEB on Hartree–Fock's levels": {"on_each_member's_sign": {"agree": 3, "disagree": 0}, "on_each_pair's_order": {"agree": 3, "disagree": 0}, "mean_difference": 2.17, "mean_absolute_difference_as_percent_of_the_mean_size": 11.0, "mean_absolute_difference_in_changes_between_members_as_percent_of_their_mean_size": 10.0}}}, {"quantity": "the mean static electronic polarisability, in Å³", "methods_and_checks": ["ωB97M-V without its VV10 term, in PySCF, with all electrons in x2c-TZVPPall and diffuse functions. The polarisability is the electronic part alone, from the dipole in small static fields. The check that follows covers only the members that are marked as within it. On 16 measured polarisabilities (of hydrides, halides, three metallocenes and OsO4), ωB97M-V is off by a mean of 0.31 Å³ (3.6%), which passes the limit of 6% that was set beforehand, as do its trends."], "members": [{"member": "Si(allyl)Me3", "ωB97M-V": 15.3}, {"member": "Ge(allyl)Me3", "ωB97M-V": 16.1}, {"member": "Sn(allyl)Me3", "ωB97M-V": 17.6}]}]}